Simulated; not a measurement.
{"formula": "SrCuZn2F8", "space_group": "Cmmm", "property": "magnetic ground state among collinear orders", "method": {"name": "r²SCAN", "program": "dft", "known_error": "On insulators without a U in our tests, it told rightly whether a magnet has a net moment or is an antiferromagnet in 124 of 135, missed measured ordered moments by 0.4 μB on average, and gave an order to 9 of 22 that really have none. Its competing phases and elements may have used any of our builds. Put on one zero, their energies agreed within 0.13 meV per atom in nine of ten, but about one magnetic run in fifty ended in another state."}, "notes": ["The moments are spins alone, and a site's is that within a sphere whose radius is about 0.4 of its atom's shortest bond.", "A label such as F3 counts that element's sites, in the structure's order."], "caution": "Some of these results are doubtful; see the notes after them.", "structure": {"cell": {"a": 6.792, "b": 7.23, "c": 6.528}, "sites": [["Sr", "2a", 0, 0, 0], ["Cu", "2d", 0, 0, 0.5], ["Zn", "4l", 0, 0.5, 0.2675], ["F", "4i", 0, 0.3321, 0], ["F", "4j", 0, 0.3137, 0.5], ["F", "8o", 0.2028, 0, 0.2913]], "relaxed_in": "r²SCAN", "starting_structure": "a calculated one from the Alexandria database"}, "values": {"magnetic_order": "ferromagnetic", "kind_of_order_is_decided_in_this_method": false, "net_moment_μB_per_formula_unit": 1.0, "magnetisation_T": 0.073, "site_moments_μB": {"Cu": 0.79, "F3": 0.05}, "list_of_orders": [{"order": "spins opposed in half of the Cu–Cu pairs at 4.96 Å and none at 6.53 Å", "energy_meV_per_magnetic_atom": -0.2}, {"order": "spins opposed in half of the Cu–Cu pairs at 4.96 Å and all at 6.53 Å", "energy_meV_per_magnetic_atom": -0.1}, {"order": "spins opposed in none of the Cu–Cu pairs at 4.96 Å and all at 6.53 Å", "energy_meV_per_magnetic_atom": 0.0}, {"order": "spins opposed in all of the Cu–Cu pairs at 4.96 Å and all at 6.53 Å", "energy_meV_per_magnetic_atom": 0.0}, {"order": "parallel spins", "energy_meV_per_magnetic_atom": 0}]}, "ground_state": {"method": "r²SCAN", "program": "dft", "energy_above_hull_meV_per_atom": 93}, "notes_on_the_results": {"notes": ["By their coarse meshes of k-points, the list's energies can be several meV off.", "The lowest orders that were compared lie within 1 meV per magnetic atom of each other, so in this method the crystal would order only below about 10 K, if at all, unless other pairs of spins couple more strongly.", "The magnetic order is undecided, since the lowest states are too close to rank with confidence. One of them has opposed spins and no net moment, and the values are for another.", "No state is clearly lower than this one, of those found from seven collinear starts. The list's distances and energies, per Cu, are from rougher runs with fewer k-points, on the structure relaxed from parallel spins. With the full k-points, and relaxed only where that promised a gain, the best other state lies 0.2 meV per Cu lower. That is so slight that parallel spins are shown by convention. The gap depends on the order: in r²SCAN and on the same k-points, another state, with opposed spins and no net moment, has a gap that is 0.09 eV wider. The list leaves out further states, from 0.0 up.", "Without a U, the gap in r²SCAN of a compound with moments on an open d shell can be several times too narrow."]}}